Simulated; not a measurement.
{"formula": "Cs3(HSeO4)(SeO4)", "space_group": "P2_1/m", "property": "band gap", "method": {"name": "HSE06, without phonons or spin–orbit coupling, but for the values that name the coupling", "program": "dft", "known_error": "In our tests on crystals other than halides to which it gave 4 to 6 eV, HSE06 missed 14 measured band gaps by 0.4 eV on average, nearly always too narrow, and 28 edges of absorption by as much, either way."}, "notes": ["Coordinates of k are in the reciprocal axes of the conventional cell."], "values": {"band_gap_eV": 5.82, "gap_type": "indirect", "valence_top_at": "zone-boundary point k = (0, 0.5, 0)", "conduction_bottom_at": "Γ", "least_direct_gap_eV": 5.85, "least_direct_gap_at": "Γ", "band_gap_with_spin_orbit_eV": 5.82}, "structure": {"cell": {"a": 8.466, "b": 6.386, "c": 10.908, "beta": 112.08}, "sites": [["Cs", "2e", 0.0025, 0.25, 0.236], ["Cs", "2e", 0.3883, 0.25, 0.0514], ["Cs", "2e", 0.6036, 0.25, 0.4471], ["H", "2e", 0.998, 0.25, 0.7259], ["Se", "2e", 0.2356, 0.25, 0.6767], ["Se", "2e", 0.7621, 0.25, 0.8209], ["O", "2e", 0.0154, 0.25, 0.6365], ["O", "2e", 0.2568, 0.25, 0.5348], ["O", "2e", 0.725, 0.25, 0.958], ["O", "2e", 0.973, 0.25, 0.857], ["O", "4f", 0.3041, 0.037, 0.7629], ["O", "4f", 0.3158, 0.5382, 0.2672]], "relaxed_in": "r²SCAN", "starting_structure": "a measured one, of the deuterated compound, from the Crystallography Open Database"}, "ground_state": {"method": "r²SCAN", "program": "dft", "energy_above_hull_meV_per_atom": 0, "band_gap_eV": 4.57, "magnetic_order": "none"}, "notes_on_the_results": {"notes": ["Spin–orbit coupling doesn't change the gap in r²SCAN on this structure, and so is taken not to change HSE06's."]}, "run_times": {"this_property": ["HSE06 single point with band energies (28 atoms, 12 k-points, bands at 7 k-points): 32 s on 16 vCPUs (AMD EPYC).", "r²SCAN+SOC single point with band energies (28 atoms, 18 k-points, with a search for the band edges over many further k-points): 29 s on 16 vCPUs (AMD EPYC).", "Together these used 16 vCPU-minutes.", "Of these, the runs added for a study of the band edges with spin–orbit coupling (methods run: r²SCAN+SOC) used 7.7 vCPU-minutes.", "A calculation may also rest on runs that weren't added for it."]}}